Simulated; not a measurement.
{"formula": "ZrTi2Al", "space_group": "Amm2", "property": "relaxed structure and formation energy", "method": {"name": "r²SCAN", "program": "dft", "known_error": "On alloys and other crystals with few anions or none in our tests, it missed measured formation enthalpies by 0.05 eV per atom and volumes by 1.5% on average. Its competing phases and elements may have used any of our builds. Put on one zero, their energies agreed within 0.13 meV per atom in nine of ten, but about one magnetic run in fifty ended in another state."}, "notes": ["A learned potential took the relaxation's first steps, and DFT finished it. No distortion of lower symmetry was looked for, except any that an order of spins or orbitals brings, so the crystal may be unstable against one.", "The hull is built from a list of measured and predicted phases of these elements, in the same method. Most of those were relaxed by a learned potential and then loosely by DFT, which in a few left the potential's cell as it was.", "In our tests the cohesive energies of 22 transition metals missed by 0.4 eV per atom on average, and a compound carries its elements' errors in proportion.", "The states at the Fermi level are averaged over about 0.1 eV.", "A label such as Ti1 counts that element's sites, in the structure's order.", "The formation energy is relative to ω-Zr (lower in r²SCAN than its usual form), ω-Ti (lower in r²SCAN than its usual form) and fcc Al.", "The relaxed crystal is itself among the listed phases, one from the Materials Project."], "caution": "Some of these results are doubtful; see the notes after them.", "structure": {"cell": {"a": 4.787, "b": 5.916, "c": 10.292}, "sites": [["Zr", "4d", 0, 0.2491, 0], ["Ti", "2a", 0, 0, 0.2432], ["Ti", "2b", 0.5, 0, 0.5916], ["Ti", "4e", 0.5, 0.2465, 0.826], ["Al", "2a", 0, 0, 0.7492], ["Al", "2b", 0.5, 0, 0.0858]], "relaxed_in": "r²SCAN", "before_relaxation": {"source": "a calculated one from the Materials Project", "space_group": "Amm2", "cell": {"a": 4.795, "b": 5.936, "c": 10.268}, "sites": [["Zr", "4d", 0, 0.2489, 0], ["Ti", "2a", 0, 0, 0.2463], ["Ti", "2b", 0.5, 0, 0.5894], ["Ti", "4e", 0.5, 0.2455, 0.8255], ["Al", "2a", 0, 0, 0.749], ["Al", "2b", 0.5, 0, 0.0866]]}}, "values": {"formation_energy_eV_per_atom": -0.251, "energy_above_hull_meV_per_atom": 49, "cohesive_energy_eV_per_atom": 4.91, "band_gap_eV": 0.0, "states_at_fermi_level_per_eV_per_atom": 0.55, "unenhanced_sommerfeld_coefficient_mJ_per_K2_per_mol_of_atoms": 1.29, "density_g_per_cm3": 4.88, "volume_Å3_per_atom": 18.22, "magnetic_order": "antiferromagnetic", "kind_of_order_is_decided_in_this_method": true, "net_moment_μB_per_formula_unit": 0.0, "dimensions_of_bonding": 3, "is_polar": true, "nearest_neighbours_Å": {"Ti–Ti": 2.82, "Ti–Al": 2.89, "Zr–Ti": 2.9}, "neighbours": {"Zr": "6 Ti at 2.90 to 3.03 Å, 4 Al (2 at 2.95, 1 at 2.96 and 1 at 2.97 Å) and 2 Zr at 2.95 and 2.97 Å [anticuboctahedron]", "Ti1": "4 Al (2 at 2.89 and 2 at 2.96 Å), 4 Zr (2 at 2.90 and 2 at 3.03 Å) and 4 Ti at 2.95 Å [anticuboctahedron]", "Ti2": "4 Ti (2 at 2.82 and 2 at 3.12 Å), 4 Al (2 at 2.89 and 2 at 2.96 Å) and 4 Zr at 2.97 Å [anticuboctahedron]", "Ti3": "6 Ti at 2.82 to 3.12 Å, 4 Al (1 at 2.89, 2 at 2.91 and 1 at 3.05 Å) and 2 Zr at 2.99 Å [anticuboctahedron]", "Al1": "8 Ti (2 at 2.89, 4 at 2.91 and 2 at 2.96 Å) and 4 Zr (2 at 2.96 and 2 at 2.97 Å) [anticuboctahedron]", "Al2": "8 Ti (4 at 2.89, 2 at 2.96 and 2 at 3.05 Å) and 4 Zr at 2.95 Å [anticuboctahedron]"}, "lowest_mixture_of_other_formulas": [{"formula": "Ti3Al", "space_group": "P6_3/mmc", "share_of_atoms": 0.667, "formation_energy_eV_per_atom": -0.296, "structure_is_from": "the Materials Project"}, {"formula": "Zr3Al", "space_group": "Pm-3m", "share_of_atoms": 0.333, "formation_energy_eV_per_atom": -0.309, "structure_is_from": "the Materials Project"}], "energy_above_that_mixture_meV_per_atom": 49}, "notes_on_the_results": {"notes": ["Another structure of this formula, one from OQMD in space group Cmcm, lies 25 meV per atom below the crystal. That structure has a formation energy of −0.277 eV per atom and 18.1 Å³ per atom, and is listed with 8 atoms in its primitive cell. On its own mesh of k-points, that structure's gap is zero in r²SCAN.", "DFT often gives a metal weak moments that the real one lacks, so this one's may not be real.", "In its magnetic order, a distortion shifts atoms by up to 0.01 Å, which is averaged out in the structure that is given."]}, "run_times": {"relaxation_and_ground_state": ["The learned potential PET-MAD, first guess at the structure, which DFT may not use (8 atoms): 11 s on 4 vCPUs (AMD EPYC).", "r²SCAN single point, 2 runs (spin-polarised): 32 s (8 atoms, 72 k-points) and 3.1 min (16 atoms, 128 k-points, light settings) on 4 vCPUs.", "r²SCAN relaxation, 2 runs (spin-polarised, 5 steps): 79 s (8 atoms, 256 k-points) and 2.9 min (16 atoms, 140 k-points) on 4 vCPUs (Intel Xeon 6975P-C).", "r²SCAN relaxation (8 atoms, 256 k-points, spin-polarised, 5 steps): 38 s on 16 vCPUs (AMD EPYC).", "r²SCAN single point, 9 runs: from 12 s (8 atoms, 252 k-points, light settings) to 60 s (8 atoms, 672 k-points, spin-polarised) on 4 vCPUs, summing to 4.6 min.", "r²SCAN single point, 5 runs (spin-polarised): from 18 s (16 atoms, 128 k-points, light settings) to 34 s (16 atoms, 336 k-points) on 16 vCPUs (AMD EPYC), summing to 2.1 min.", "r²SCAN single point (16 atoms, 126 k-points, spin-polarised, light settings): 4 s on one H100 GPU.", "r²SCAN single point with band energies (16 atoms, 336 k-points, bands at 241 k-points, spin-polarised): 2.5 min on 16 vCPUs (AMD EPYC).", "Together these used 2.2 vCPU-hours and 4 s of an H100."]}}